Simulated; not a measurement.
{"step": "RhCl(CO)2* + B* → Rh(CO)2* + BCl*", "covered_by": "B*, 24 in the cell, or 23.8 a nm²", "face": "Rh(111)", "about": "Part of a network of reactions for the thermal atomic layer deposition of Rh on itself. The slab was cut from the crystal at rev-vdW-DF2's lattice (a = 3.811 Å), and is 6.6 Å thick, with its lowest 50% of atoms held. In rev-vdW-DF2's tests of this slab with Cl, CO and an adatom, a finer k-mesh than the energies' moved an energy of adsorption by up to 0.01 eV (0.6%), a wider cell (where the site was the same) by 0.04 eV (2.1%), and more held layers by 0.06 eV (3.0%), where the percentages are of those energies' mean size. The clean slab has no moment in rev-vdW-DF2, but r²SCAN+rVV10 has a magnetic state that is 3 meV an atom lower, which isn't used.", "method": "Plane-wave PAW DFT in our DFT code. rev-vdW-DF2 made the structures and vibrations, from starts that learned potentials proposed, and r²SCAN+rVV10, optB88-vdW and RPBE are single points on those structures. optB88-vdW is close kin to rev-vdW-DF2, so their agreement shows little. RPBE has no dispersion, so it binds large fragments too weakly, to the slab and to each other. A star marks what is adsorbed. Energies are electronic, with no zero-point energy unless they say so. PET-MAD ran with D3 dispersion. The slab is Rh64, with its lowest 32 atoms held, in a cell of 1.01 nm² by 25 Å, with a dipole correction. Its k-mesh is 2×2 shifted for structures and 3×3 shifted for energies, which are extrapolated from a Gaussian smearing of 0.2 eV. Each energy had a search for lower electronic states. rev-vdW-DF2's also tested for a magnet, and the other methods have spin only where it found one. In a bond or a structure the slab's atoms are marked (s) and the layer's (l), and z is from the slab's highest atom under the layer alone. Atoms count as bonded within 1.22 times the sum of their covalent radii plus 0.1 Å, and hollows of different stacking aren't told apart. Wavenumbers are with the slab held still, so by the reduced mass the stretch of a bond to one of its atoms is too low, by up to about half where that atom is much the lighter. The layer is held still too, so the stretch of a heavy atom's bond to one of its light atoms can be several times too low. The layer serves as the surface. Its atoms stay near their places in the lowest arrangement found in which all touch the slab, and none of the slab's moves by over about 1.8 Å. Each energy is taken against that layer alone. Whatever the equation names is added to the whole layer. Whether such a layer would form, or last at a process's temperature, isn't tested here. Each reactant and product is at its lowest found, in a cell of its own with the whole layer.", "the_layer_alone_in_rev-vdW-DF2": {"copies_by_their_bonds": {"B to 3 Rh": 8, "B to 6 Rh": 6, "B to 4 Rh": 4, "B to 2 Rh": 3, "B to 5 Rh": 2, "B to 1 Rh": 1}, "contacts_of_bonding_length_between_copies": {"B–B": 23}, "copies_under_a_slab_atom": 8, "it_rebuilds_the_face": "It moves atoms of the slab by up to about 1.7 Å."}, "search": "The learned potential PET-MAD began 18 scans and 40 guesses with the bonds half made, and refined the lowest. DFT tried 2 of its lowest paths, and a lower one may exist. Moves between sites are taken to be faster than the step.", "known_errors": ["Against 15 barriers of small molecules on Ru, Rh, Ir and NiAl, derived from measurements (three are those of functionals that match molecular beams, one of them RPBE), the mean absolute error was 0.41 eV (46% of the mean size) in rev-vdW-DF2, 0.50 (55%) in r²SCAN+rVV10, 0.35 (39%) in optB88-vdW and 0.16 (18%) in RPBE. On average rev-vdW-DF2 put the 7 from the gas 0.56 eV (77%) too low, the 5 splittings on the surface 0.29 eV (31%) too low and the 3 recombinations 0.28 eV (22%) too high. In rev-vdW-DF2, 29 differences between them of over 0.2 eV (0.87 on average) were 58% off, and 86% had the right sign. So rev-vdW-DF2 missed our pass mark (0.2 eV and 25%, with differences under 50% off and 85% right in sign). RPBE met it. Trends between faces are barely tested. No measured case had a halogen, a precursor or a large ligand, or was on Mo or a silicide.", "In all 26 whole reactions that were checked against tabulated enthalpies (of metal halides, carbonyls and RuO₄), all four methods put the way from the gaseous precursor to the film too far uphill, by a mean 1.6 to 1.9 eV a molecule (47% to 57% of the mean size). Their spread doesn't show this error, and how it's shared among the steps is unknown.", "That check is of clean faces. Among spectators only two values were checked, water's binding among O on Ru and CO's barrier to burning among O on Rh (with 0.44 of a layer, against the measured 0.5), and the mean absolute error was 0.18 eV (20% of the mean size) in rev-vdW-DF2, 0.33 (37%) in r²SCAN+rVV10, 0.18 (21%) in optB88-vdW and 0.27 (30%) in RPBE. These are too few for a pass.", "A lower arrangement may exist. A fragment that is no step's reactant has seldom had such a start.", "Of 161 random states and tops on covered faces, a search twice as long from another seed found one lower by over 0.1 eV for 29 (18%), by 1.12 eV at most, and only a higher one for 25. It found one for 1 of the 2 that had none.", "In 14 random cases with no spin in the narrower cells, VASP's r²SCAN+rVV10 gave the saddles' heights over their two ends within 0.008 eV of this program's on average (1.0% of their mean size), and 0.04 eV at worst."], "outcome": "The top is a saddle that was converged on DFT's forces, with a negative curvature along its mode. DFT relaxations from its two sides gave the structures before and after it. Those could stop at 0.05 eV/Å, so either may be a shelf and no true minimum.", "top_above_the_reactants_eV": {"covered": {"r²SCAN+rVV10": 2.08, "optB88-vdW": 1.84, "RPBE": 2.21}, "clean": {"rev-vdW-DF2": 0.4, "r²SCAN+rVV10": 0.54, "optB88-vdW": 0.36, "RPBE": 0.19}}, "rise_of_the_top_from_the_clean_face_eV": {"r²SCAN+rVV10": 0.78, "optB88-vdW": 0.41, "RPBE": 0.56, "signs": "agree"}, "rates": {"about": "By transition-state theory, at kT/h over the highest in free energy of the top and the two sides, with no tunnelling, diffusion or count of equivalent paths. Where two fragments meet, a constant is per site, and is to be multiplied by both coverages. The adsorbate's atoms vibrate harmonically on a rigid slab, with imaginary modes and those under 50 cm⁻¹ raised to that, which understates the entropy of what is loosely bound. They leave out the layer's own vibrations and the entropy of its arrangements. The products apart have no energy here, so no rise to them is counted.", "°C": [200, 300, 400], "forward": {"rev-vdW-DF2_zero_point_change_to_the_top_eV": -0.01, "rev-vdW-DF2_prefactor_over_the_top_at_300_°C_per_s": "6.2e+12", "log10_rate_constant_per_s": {"rev-vdW-DF2": [-7.6, -4.0, -1.5], "r²SCAN+rVV10": [-9.3, -5.4, -2.7], "optB88-vdW": [-6.8, -3.3, -0.9], "RPBE": [-10.7, -6.6, -3.7], "range": [3.9, 3.3, 2.8], "range_without_RPBE": [2.5, 2.1, 1.8]}}}, "in_rev-vdW-DF2": {"apart": {"RhCl(CO)2*": "Rh to 3 B and 3 Rh; C to 1 Rh (×2); Cl to 1 B", "B*": "B to 1 B and 5 Rh"}, "along_the_path": {"before": {"eV_against_the_top_on_the_structures_mesh": -0.46, "parting_Rh1–Cl6_Å": 2.58, "forming_Cl6–B7_Å": 3.38, "bonded": "Rh to 2 B and 3 Rh; C to 1 Rh; Cl to 1 B; B to 1 B and 4 Rh"}, "top": {"eV_against_the_top_on_the_structures_mesh": 0.0, "parting_Rh1–Cl6_Å": 2.56, "forming_Cl6–B7_Å": 2.54, "bonded": "Rh to 2 B and 3 Rh; C to 1 Rh; B to 1 B and 4 Rh"}, "after": {"eV_against_the_top_on_the_structures_mesh": -0.8, "parting_Rh1–Cl6_Å": 3.31, "forming_Cl6–B7_Å": 1.81, "bonded": "Rh to 2 B and 4 Rh; C to 1 Rh; B to 4 Rh"}}, "at_the_top": {"bonds_to_the_slab_Å": {"Rh1–B(l)": [2.08, 2.26], "Rh1–Rh(s)": [2.83, 2.85, 2.95], "C4–Rh(s)": [2.01], "B7–Rh(s)": [2.02, 2.08, 2.12, 2.12], "B7–B(l)": [2.02]}, "own_bonds_Å": {"Rh1–C2": 1.87, "C2–O3": 1.15, "Rh1–C4": 2.06, "C4–O5": 1.18, "Rh1–Cl6": 2.56}, "bader_charge_e": -0.09, "bader_charges_e": {"Rh1": 0.29, "C2": 1.02, "O3": -1.09, "C4": 0.87, "O5": -1.08, "Cl6": -0.45, "B7": 0.35}, "work_function_eV": {"the_layer_alone": 5.28, "with_it": 5.63}, "wavenumbers_cm-1": "120i 51 59 63 113 120 135 155 209 229 320 342 381 414 440 460 490 509 578 1821 2031", "structure_Å": "Rh1 0.00 0.00 1.37; C2 0.34 0.57 3.12; O3 0.52 0.98 4.18; C4 -1.82 -0.86 1.81; O5 -2.42 -0.99 2.81; Cl6 1.06 -2.29 1.82; B7 0.82 -3.33 -0.49; Rh(s) -0.59 0.85 -1.28; Rh(s) 2.17 0.85 -0.24; Rh(s) -2.12 -1.44 -0.09; B(l) -1.23 1.55 0.73; B(l) 0.44 2.05 0.52; Rh(s) 2.93 -3.33 -0.63; Rh(s) 1.01 -1.47 -1.38; Rh(s) -0.91 -3.44 -1.52; Rh(s) 1.06 -5.37 -1.03; B(l) 1.56 -3.72 -2.34"}}, "notes": ["The equation's B* is a further atom on the whole layer, which is often bound more weakly than the layer's own, and its coverage isn't the layer's. Handing the same piece to the layer's own atoms is another step, the plain splitting."], "doubts": ["Some of these results are doubtful; see the notes after them."], "notes_on_the_results": {"doubts": ["RhCl(CO)2* moves an atom of the slab or the layer by 1.32 Å, so it doesn't simply lie on the face as that was cut.", "In rev-vdW-DF2 1 of 5 starts of RhCl(CO)2* didn't stay as they were. The lowest of those moved an atom of the surface by 1.8 Å, 0.18 eV above the given state.", "On PET-MAD 12 of 112 starts of RhCl(CO)2* broke up, so it may split as it lands. Its state is only the lowest that stayed whole.", "B* moves distant atoms of the slab or the layer by up to 1.1 Å, so its energy may include a change of the face itself.", "The top moves distant atoms of the slab or the layer by up to 0.99 Å, so its energy may include a change of the face itself."]}, "run_times": ["a search for a fragment's layers with the learned potential PET-MAD (88 atoms): 3,239 s on 16 vCPUs (AMD EPYC).", "anneals by molecular dynamics, and relaxations with a learned potential, and not DFT (88 atoms): 125 s on one shared H100.", "relaxations with a learned potential, and not DFT (88 atoms): 2 s on one shared H100.", "rev-vdW-DF2 relaxation of a slab in our DFT code, 5 runs (88 atoms): 79 to 172 s each on 16 vCPUs (AMD EPYC).", "rev-vdW-DF2 single point on a slab in our DFT code, with a search for lower electronic states, 6 runs (88 to 95 atoms): 26 to 585 s each on 16 vCPUs (AMD EPYC, Intel Xeon).", "a search for a fragment's poses with the learned potential PET-MAD (94 atoms): 2,206 s on 16 vCPUs (AMD EPYC).", "a search for a step's saddles with the learned potential PET-MAD (95 atoms): 2,555 s on 16 vCPUs (AMD EPYC).", "rev-vdW-DF2 search for a saddle and its ends in our DFT code, with the learned potential PET-MAD choosing the steps (95 atoms): 1,703 s on 16 vCPUs (Intel Xeon).", "r²SCAN+rVV10 single point on a slab in our DFT code, with a search for lower electronic states, 3 runs (88 to 95 atoms): 159 to 280 s each on 16 vCPUs (AMD EPYC, Intel Xeon).", "optB88-vdW single point on a slab in our DFT code, with a search for lower electronic states, 3 runs (88 to 95 atoms): 61 to 113 s each on 16 vCPUs (AMD EPYC, Intel Xeon).", "RPBE single point on a slab in our DFT code, with a search for lower electronic states, 3 runs (88 to 95 atoms): 68 to 84 s each on 16 vCPUs (AMD EPYC, Intel Xeon).", "rev-vdW-DF2 force constants of an adsorbate by finite differences in our DFT code, 2 runs (95 atoms): 643 to 1,453 s each on 16 vCPUs (AMD EPYC, Intel Xeon)."]}